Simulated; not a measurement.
{"formula": "La6Pd2Au", "space_group": "Immm", "property": "electric field gradients and quadrupole couplings", "method": {"name": "r²SCAN", "program": "our DFT code", "known_error": "These runs use's own PAW data, which differ from the ground state's."}, "notes": ["The gradients are for atoms at rest. Vzz is the tensor's principal value of largest size. A coupling is the size of eQVzz/h, for the isotope's tabulated quadrupole moment Q (Stone, IAEA, INDC(NDS)-0833, 2021). A site's number counts its element's sites in the structure's order.", "Spin–orbit coupling is left out, which can move the gradients at and beside Au. In our tests it moved some heavy elements' by next to nothing, and Bi's in Bi₂Se₃ by over half."], "caution": "Some of these results are doubtful; see the notes after them.", "structure": {"cell": {"a": 9.784, "b": 10.404, "c": 10.602}, "sites": [["La", "8l", 0, 0.3134, 0.2387], ["La", "8m", 0.1988, 0, 0.1668], ["La", "8n", 0.2835, 0.3278, 0], ["Pd", "4g", 0, 0.1553, 0], ["Pd", "4i", 0, 0, 0.3658], ["Au", "2b", 0, 0.5, 0.5], ["Au", "2d", 0.5, 0, 0.5]], "relaxed_in": "r²SCAN", "starting_structure": "a calculated one from the Alexandria database"}, "values": {"sites": {"La1": {"Vzz_1e21_V_per_m2": 10.8, "asymmetry": 0.2, "isotope": "139La", "quadrupole_coupling_size_MHz": 53.9, "highest_NQR_line_MHz": 11.5}, "La2": {"Vzz_1e21_V_per_m2": 4.65, "asymmetry": 0.74, "isotope": "139La", "quadrupole_coupling_size_MHz": 23.2, "highest_NQR_line_MHz": 4.68}, "La3": {"Vzz_1e21_V_per_m2": -10.9, "asymmetry": 0.22, "isotope": "139La", "quadrupole_coupling_size_MHz": 54.1, "highest_NQR_line_MHz": 11.5}, "Pd1": {"Vzz_1e21_V_per_m2": 7.2, "asymmetry": 0.77, "isotope": "105Pd", "quadrupole_coupling_size_MHz": 115, "highest_NQR_line_MHz": 31.6}, "Pd2": {"Vzz_1e21_V_per_m2": -11.2, "asymmetry": 0.65, "isotope": "105Pd", "quadrupole_coupling_size_MHz": 178, "highest_NQR_line_MHz": 49.9}, "Au1": {"Vzz_1e21_V_per_m2": -1.83, "asymmetry": 0.9, "Vzz_axis": "along b", "isotope": "197Au", "quadrupole_coupling_size_MHz": 24.2, "highest_NQR_line_MHz": 13.6}, "Au2": {"Vzz_1e21_V_per_m2": 15.1, "asymmetry": 0.66, "Vzz_axis": "along b", "isotope": "197Au", "quadrupole_coupling_size_MHz": 200, "highest_NQR_line_MHz": 107}}}, "ground_state": {"method": "r²SCAN", "program": "our DFT code", "energy_above_hull_meV_per_atom": 45, "magnetic_order": "none"}, "notes_on_the_results": {"notes": ["By Löwdin's projections in our DFT code, Au1's d orbitals hold 9.58 electrons, and dxy + dx²−y² − (dxz + dyz)/2 − dz² is −0.02, with z along the axis of Vzz; Au2's d orbitals hold 9.57 electrons, and dxy + dx²−y² − (dxz + dyz)/2 − dz² is +0.01, with z along the axis of Vzz. These counts move charge from anions to cations, so they compare only between sites with like neighbours, and to about 0.03 electron. A positive imbalance makes Vzz more positive, but uneven p orbitals, which aren't counted, often outweigh it.", "The gradient at Pd1 and Pd2 is what is left of large parts that cancel. In our repeats of gradients over 0.3 × 10²¹ V/m² that passed our other checks, our DFT code's and VASP's sizes differed by over a quarter at 3 of 36 sites of Pd.", "The gradient at Au1 and Au2 is less sure than the known error says. Those of linear gold(I) were 11 to 38% too small, and those of square-planar gold(III) up to 1.9 mm/s off, most of all where the measured one is near zero.", "At La1, La2, La3, Pd1 and Pd2, a coarser mesh of k-points may change the gradient by up to a quarter, or by 0.04 × 10²¹ V/m² where it is small.", "Where the asymmetry is near 1, Vzz's sign and axis say little."]}, "run_times": {"this_property": ["Our DFT code, r²SCAN single point with electric field gradients (18 atoms, 7×7×7 k-mesh): 2.9 min on 4 vCPUs (Intel Xeon).", "Our DFT code, r²SCAN single point with electric field gradients on a coarser k-mesh as a check (18 atoms, 192 k-points): 63 s on 4 vCPUs (Intel Xeon).", "Our DFT code, r²SCAN single point (18 atoms, 192 k-points): 50 s on 16 vCPUs (Intel Xeon).", "Together these used 29 vCPU-minutes."]}}